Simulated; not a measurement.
{"formula": "Cs2ZrF6", "space_group": "P-3m1", "property": "point defect", "of": {"defect": "Sc on Zr's site"}, "method": {"name": "DD-RSH-CAM supercell at one k-point, with the atoms held where r²SCAN left them after a search in PBEsol, and corrected for its size", "program": "VASP 6.6.1, with our DFT code for the band gap and the permittivities, and pydefect 0.10.1 for the correction", "known_error": "Four deep acceptors' levels were 0.4 to 1.2 eV deeper than measured."}, "notes": ["Charges from +1 to −1 were calculated, in a supercell of 54 atoms whose images lie 10.0 Å apart. There, at one mean-value k-point, away from Γ, VASP relaxed ten defect structures with PBEsol, and then, with r²SCAN, the best at each charge that the defect held. A relaxation stops, often at its first step in the second functional, once it is predicted to gain under 4 meV more in the first or 8 meV in the second, and that gain is counted. One that runs out of steps may have up to 50 meV left. The size correction (after Kumagai and Oba) uses a static permittivity of 7.5 to 7.6 by axis.", "Where Sc has a partly filled d or f shell, its levels are less sure, since its structures and spins come from semilocal functionals, and a hybrid too can misplace such a shell.", "Only the nearest neighbours are listed, so longer bonds may be left out.", "The remaining notes are on the crystal's structure and ground state.", "The gap of a halide in r²SCAN is typically 25 to 35% too narrow, by our tests."], "caution": "The crystal's structure or ground state is in some doubt; see the notes after the results.", "values": {"host_band_gap_eV": 13.3, "stable_charges": [0, -1], "further_charges_may_be_stable": true, "transition_levels": [{"charges": "0/-1", "above_valence_band_eV": 4.76, "below_conduction_band_eV": 8.54}]}, "structure": {"cell": {"a": 6.4, "c": 4.977}, "sites": [["Cs", "2d", "1/3", "2/3", 0.3023], ["Zr", "1a", 0, 0, 0], ["F", "6i", 0.1521, 0.8479, 0.7771]], "relaxed_in": "r²SCAN", "starting_structure": "a measured one from the Crystallography Open Database"}, "ground_state": {"method": "r²SCAN", "program": "our DFT code", "energy_above_hull_meV_per_atom": 0, "magnetic_order": "none"}, "notes_on_the_results": {"notes": ["VASP then ran DD-RSH-CAM on three of the defect's structures and on the perfect cell, with the atoms held. Those are the states that were stable in r²SCAN or might become so, with any other spin that lay lowest in PBEsol but that neither of the two could hold, and the hybrid hasn't tested any other charge. The valence-band top is the perfect cell's highest level, moved by r²SCAN's step from its k-point to the true top, and the gap of 13.3 eV is DD-RSH-CAM's by our DFT code. DD-RSH-CAM's share of exact exchange falls from 100% at short range to 44% at long range, which is the inverse of the crystal's electronic permittivity, and is half way between at 0.4 Å. Where a band edge is made of d levels whose shell isn't full, DD-RSH-CAM's gap can be far too wide: by 1 to 3 eV in the monoxides from MnO to NiO (Liu et al., 2020, J. Phys.: Condens. Matter 32, 015502). In our tests it is 0.7 eV too wide in TiO₂, whose shell is empty, and in LiCoO₂, whose cobalt has no moment, it is 6.5 eV where HSE06 gives 4.2.", "As the Fermi level rises through the gap, the defect's charge goes from 0 to −1. (0/−1) lies 4.76 eV above the valence-band top and 8.54 eV below the conduction-band bottom. No positive state was found to be stable in the gap (but no starting structure put a second hole into the first one's distortion).", "Counting from the valence-band top, the study from r²SCAN's energies, in HSE06's gap of 9.2 eV, has (0/−1) at 3.52 eV. That puts (0/−1) 5.69 eV below HSE06's conduction-band bottom. That study's energy at a charge of 0 isn't plain r²SCAN's, whose self-interaction tends to spread a carrier. The trapped hole's energy is taken from its orbital, as calculated in the same structure without that carrier.", "At a charge of −1, it has 6 F at 2.04 Å, where Zr had 6 F at 2.02 Å. At a charge of 0, with one unpaired electron and 97% of the atoms' spin on two F, it has 6 F at 1.95 to 2.16 Å, where Zr had 6 F at 2.02 Å, and lies 0.3 Å off the site.", "With self-interaction taken out, the study in r²SCAN traps a hole 3.52 eV from the valence-band top, at a charge of 0. Methods can differ by half an eV or more on such a carrier, even on one structure.", "The remaining notes are on the crystal's structure and ground state.", "Learned potentials relaxed some other structures of this formula and put them higher, and DFT didn't calculate them, so one may still be lower."]}, "run_times": {"this_property": ["Our DFT code, r²SCAN DFPT permittivity and Born charges with their ground state (9 atoms, 60 k-points, further k-points of its own for the field's response): 12 s on 4 vCPUs (AMD EPYC).", "Our DFT code, RPA@r²SCAN dielectric matrix at one q-point with its ground state (9 atoms, 9 k-points, 736 empty bands, 150 eV screening cutoff): 14 s on 16 vCPUs (Intel Xeon).", "Our DFT code, DD-RSH-CAM single point (9 atoms, 36 k-points): 21 s on 16 vCPUs (Intel Xeon).", "Our DFT code, DD-RSH-CAM's screened stand-in single point with band energies (9 atoms, 36 k-points, bands at 2 k-points): 30 s on 16 vCPUs (Intel Xeon).", "Our DFT code, r²SCAN single point (9 atoms, 60 k-points): 10 s on 4 vCPUs (Intel Xeon).", "Our DFT code, HSE06 single point with band energies (9 atoms, 36 k-points, bands at 2 k-points): 24 s on 16 vCPUs (Intel Xeon).", "Our DFT code, r²SCAN single point with band energies (9 atoms, 150 k-points, bands at 4 k-points): 12 s on 4 vCPUs (Intel Xeon).", "Our DFT code, r²SCAN DFPT Γ-point phonons, permittivity and Born charges with their ground state (9 atoms, 60 k-points, further k-points of its own for the field's response): 15 s on 16 vCPUs (AMD EPYC).", "pydefect, finite-size charge corrections, 16 runs: 2 to 4 s each on 4 vCPUs, summing to 40 s.", "Its runs, timed or not, include those on the perfect crystal, and the semilocal search for the defect's structures."]}}